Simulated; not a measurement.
{"series": "Splitting the dimer of Zn(OH)Z, in the gas", "what_changes": "the ligand Z", "about": "These values are gathered from the members' own records, and the series may have further members that aren't given here. A pair of members is compared in the methods that have both. The methods disagree on it if two put it in opposite orders, each by more than any stated margin, and it's otherwise too close to tell if one is within that margin. Signs are counted likewise. A percentage is null where the mean size is within the margin. Agreement between methods doesn't show that they're right.", "quantities": [{"quantity": "the reaction's enthalpy at 298 K, in kJ/mol", "methods_and_checks": ["Single points, in Gaussian bases, on PBE0-D3(BJ) structures, with shared vibrational and spin–orbit terms. CCSD(T) is in a triple-zeta basis, with MP2's correction to quadruple zeta. A member may never have been made. The check that follows covers only the members that are marked as within it. On 20 measured enthalpies of splitting dimers (halides of Li, Na, K, Al, Ga, In, Sn and Fe, and Al2Me6), ωB97M-V is off by a mean of 5 kJ/mol (3.1%), and passes the marks that were set beforehand."], "members": [{"member": "ZnH(OH) (Z = H)", "note": "The dimer is bridged by 2 OH.", "ωB97M-V": 153.3, "PBE0-D3(BJ)": 147.5, "r²SCAN-D4": 153.3, "ωB97M(2)": 154.5, "CCSD(T)": 169.5}, {"member": "ZnMe(OH) (Z = Me)", "note": "The dimer is bridged by 2 OH.", "ωB97M-V": 140.3, "PBE0-D3(BJ)": 133.6, "r²SCAN-D4": 137.1, "ωB97M(2)": 140.2, "CCSD(T)": 152.6}, {"member": "ZnCl(OH) (Z = Cl)", "note": "The dimer is bridged by 2 OH.", "ωB97M-V": 170.9, "PBE0-D3(BJ)": 165.3, "r²SCAN-D4": 168.2, "ωB97M(2)": 171.8, "CCSD(T)": 188.1}, {"member": "Zn(OH)2 (Z = OH, hydroxo)", "note": "The dimer is bridged by 2 OH.", "ωB97M-V": 150.2, "PBE0-D3(BJ)": 143.5, "r²SCAN-D4": 144.7, "ωB97M(2)": 150.1, "CCSD(T)": 167.9}], "agreement": {"margin": 4.0, "all methods": {"on_each_member's_sign": {"agree": 4, "disagree": 0}, "on_each_pair's_order": {"agree": 5, "disagree": 0, "too_close_to_tell": 1}}, "PBE0-D3(BJ) against ωB97M-V": {"on_each_member's_sign": {"agree": 4, "disagree": 0}, "on_each_pair's_order": {"agree": 5, "disagree": 0, "too_close_to_tell": 1}, "mean_difference": -6.2, "mean_absolute_difference_as_percent_of_the_mean_size": 4.0, "mean_absolute_difference_in_changes_between_members_as_percent_of_their_mean_size": 4.4}, "r²SCAN-D4 against ωB97M-V": {"on_each_member's_sign": {"agree": 4, "disagree": 0}, "on_each_pair's_order": {"agree": 5, "disagree": 0, "too_close_to_tell": 1}, "mean_difference": -2.85, "mean_absolute_difference_as_percent_of_the_mean_size": 1.9, "mean_absolute_difference_in_changes_between_members_as_percent_of_their_mean_size": 17.9}, "ωB97M(2) against ωB97M-V": {"on_each_member's_sign": {"agree": 4, "disagree": 0}, "on_each_pair's_order": {"agree": 5, "disagree": 0, "too_close_to_tell": 1}, "mean_difference": 0.475, "mean_absolute_difference_as_percent_of_the_mean_size": 0.4, "mean_absolute_difference_in_changes_between_members_as_percent_of_their_mean_size": 5.2}, "CCSD(T) against ωB97M-V": {"on_each_member's_sign": {"agree": 4, "disagree": 0}, "on_each_pair's_order": {"agree": 5, "disagree": 0, "too_close_to_tell": 1}, "mean_difference": 15.8, "mean_absolute_difference_as_percent_of_the_mean_size": 10.3, "mean_absolute_difference_in_changes_between_members_as_percent_of_their_mean_size": 18.1}}}]}